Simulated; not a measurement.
{"formula": "Pd8In2As", "space_group": "P4/mmm", "property": "relaxed structure and formation energy", "method": {"name": "r²SCAN", "program": "dft", "known_error": "On alloys and other crystals with few anions or none in our tests, it missed measured formation enthalpies by 0.05 eV per atom and volumes by 1.5% on average. Its competing phases and elements may have used any of our builds. Put on one zero, their energies agreed within 0.13 meV per atom in nine of ten, but about one magnetic run in fifty ended in another state."}, "notes": ["A learned potential took the relaxation's first steps, and DFT finished it. No distortion of lower symmetry was looked for, except any that an order of spins or orbitals brings, so the crystal may be unstable against one.", "The hull is built from a list of measured and predicted phases of these elements, in the same method. Most of those were relaxed by a learned potential and then loosely by DFT, which in a few left the potential's cell as it was.", "In our tests the cohesive energies of 22 transition metals missed by 0.4 eV per atom on average, and a compound carries its elements' errors in proportion.", "The states at the Fermi level are averaged over about 0.1 eV.", "A label such as Pd1 counts that element's sites, in the structure's order.", "Our list of phases has no other structure of this formula, so none was compared."], "structure": {"cell": {"a": 4.013, "c": 10.988}, "sites": [["Pd", "2e", 0, 0.5, 0.5], ["Pd", "2g", 0, 0, 0.3192], ["Pd", "4i", 0, 0.5, 0.1351], ["In", "2h", 0.5, 0.5, 0.3197], ["As", "1a", 0, 0, 0]], "relaxed_in": "r²SCAN", "before_relaxation": {"source": "a calculated one, made by putting other elements into a structure from the Materials Project or the Crystallography Open Database and relaxing it with the learned potential PET-OMat", "space_group": "P4/mmm", "cell": {"a": 4.05, "c": 11.103}, "sites": [["Pd", "2e", 0, 0.5, 0.5], ["Pd", "2g", 0, 0, 0.3187], ["Pd", "4i", 0, 0.5, 0.1347], ["In", "2h", 0.5, 0.5, 0.3197], ["As", "1a", 0, 0, 0]]}}, "values": {"formation_energy_eV_per_atom": -0.513, "energy_above_hull_meV_per_atom": 5, "cohesive_energy_eV_per_atom": 4.19, "band_gap_eV": 0.0, "states_at_fermi_level_per_eV_per_atom": 0.25, "unenhanced_sommerfeld_coefficient_mJ_per_K2_per_mol_of_atoms": 0.6, "density_g_per_cm3": 10.85, "volume_Å3_per_atom": 16.09, "magnetic_order": "none", "dimensions_of_bonding": 3, "is_polar": false, "nearest_neighbours_Å": {"Pd–As": 2.5, "Pd–In": 2.82, "Pd–Pd": 2.82}, "neighbours": {"Pd1": "4 In at 2.82 Å and 8 Pd (4 at 2.82 and 4 at 2.84 Å) [cuboctahedron]", "Pd2": "8 Pd (4 at 2.82 and 4 at 2.85 Å) and 4 In at 2.84 Å [cuboctahedron]", "Pd3": "2 As at 2.50 Å (107° apart), 7 Pd (4 at 2.84, 2 at 2.85 and 1 at 2.97 Å) and 2 In at 2.85 Å", "In": "12 Pd (4 at 2.82, 4 at 2.84 and 4 at 2.85 Å) [cuboctahedron]", "As": "8 Pd at 2.50 Å [AsPd₈ cube]"}, "shortest_distances_of_other_pairs_Å": {"In–In": 3.96}, "lowest_mixture_of_other_formulas": [{"formula": "Pd5InAs", "space_group": "P4/mmm", "share_of_atoms": 0.636, "formation_energy_eV_per_atom": -0.528, "structure_is_from": "the Materials Project"}, {"formula": "Pd3In", "space_group": "I4/mmm", "share_of_atoms": 0.364, "formation_energy_eV_per_atom": -0.503, "structure_is_from": "the Materials Project"}], "energy_above_that_mixture_meV_per_atom": 5}, "notes_on_the_results": {"notes": ["The formation energy is relative to fcc Pd (ferromagnetic in r²SCAN, unlike the real metal; the moments lower that metal by about 10 meV per Pd atom), tetragonal In and black As (not its usual form).", "The relaxed crystal is itself among the listed phases, one built by analogy with a form of Pt₈In₂As.", "No lower state came from starting with parallel spins."]}, "run_times": {"relaxation_and_ground_state": ["The learned potential PET-MAD, first guess at the structure, which DFT may not use (11 atoms): 11 s on 4 vCPUs (AMD EPYC).", "r²SCAN single point, 5 runs (11 atoms): from 12 s (196 k-points, light settings) to 26 s (486 k-points) on 4 vCPUs (Intel Xeon), summing to 88 s.", "r²SCAN relaxation, 2 runs (11 atoms, 4 steps): 8 s (256 k-points) and 12 s (486 k-points) on 16 vCPUs (AMD EPYC).", "r²SCAN single point with band energies (11 atoms, 256 k-points, bands at 126 k-points): 13 s on 16 vCPUs (AMD EPYC).", "Together these used 15 vCPU-minutes."]}}